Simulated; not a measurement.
{"formula": "KGe3TaO9", "space_group": "P-6c2", "property": "phonon spectrum", "method": {"name": "harmonic phonons by finite displacements in r²SCAN", "program": "The DFT code for the forces and phonopy 4.13 for the interpolation, with our own scripts for the force constants and sums", "known_error": "In our tests of r²SCAN on insulators without moments, the highest optical frequency at Γ, without any longitudinal shift, was typically 1.3% from the measured one (91 crystals) and the entropy at 298 K 1.2% (62), with nine in ten within about 6 and 4%, but one soft polar mode was 30% too low."}, "notes": ["The force constants are from frozen waves at 4 distinct wavevectors, on a superlattice that is at least 13 Å across.", "The LO–TO splitting is from Born charges and ε∞ found by perturbation theory with r²SCAN.", "The sums over the modes are given whether or not the crystal survives to each temperature, and leave out anharmonicity and thermal expansion.", "An instability between the calculated wavevectors could be missed, as could a weak one to a uniform strain.", "The Debye temperature is that of a Debye spectrum with the same mean frequency, and can lie far from the usual one, which rests on the sound waves.", "The dispersion's lines are in the reciprocal axes of the conventional cell, and run from Γ up to the wave that doubles the primitive cell. A point with * is interpolated, which is least sure for the lowest branches, and can make a real mode imaginary. At ζ = 0 the longitudinal modes have their shift for that direction.", "The values leave out spin–orbit coupling.", "The remaining notes are on the crystal's structure and ground state.", "In a wide-gap oxide of Ti, V, Nb, Ta, Mo or W, the gap in r²SCAN is typically 0 to 15% below the measured edge of absorption, by our tests."], "caution": "Some of these results are doubtful; see the notes after them.", "values": {"has_imaginary_modes": null, "highest_frequency_cm-1": 987, "optical_frequencies_at_gamma_cm-1": [62, 68, 73, 73, 80, 80, 95, 95, 104, 104, 114, 114, 116, 116, 121, 127, 134, 153, 153, 156, 162, 162, 176, 176, 194, 202, 202, 215, 217, 217, 230, 252, 255, 266, 266, 266, 266, 285, 313, 313, 324, 331, 331, 384, 391, 392, 392, 416, 416, 426, 426, 433, 433, 433, 453, 465, 493, 514, 514, 547, 547, 551, 551, 732, 774, 774, 782, 782, 801, 801, 802, 802, 835, 837, 894, 919, 919, 920, 920, 971, 987], "frequencies_at_zone_boundary_cm-1": {"M": [4, 17, 51, 53, 59, 71, 74, 77, 86, 89, 90, 98, 100, 104, 119, 121, 125, 125, 132, 134, 151, 155, 160, 161, 162, 169, 176, 180, 190, 196, 202, 208, 213, 248, 250, 261, 268, 270, 277, 290, 299, 310, 324, 334, 349, 352, 359, 360, 400, 415, 417, 425, 430, 435, 438, 439, 450, 453, 465, 472, 517, 518, 541, 544, 553, 575, 732, 758, 773, 774, 783, 799, 800, 801, 835, 836, 892, 894, 921, 923, 928, 934, 967, 980], "L": [43, 43, 65, 65, 70, 70, 83, 83, 91, 91, 94, 94, 99, 99, 106, 106, 122, 122, 135, 135, 149, 149, 156, 156, 171, 171, 176, 176, 185, 185, 216, 216, 250, 250, 255, 255, 261, 261, 276, 276, 306, 306, 329, 329, 351, 351, 360, 360, 406, 406, 418, 418, 429, 429, 441, 441, 457, 457, 468, 468, 517, 517, 542, 542, 563, 563, 749, 749, 778, 778, 786, 786, 801, 801, 836, 836, 894, 894, 923, 923, 931, 931, 973, 973], "A": [50, 50, 50, 50, 69, 69, 88, 88, 88, 88, 93, 93, 107, 107, 107, 107, 128, 128, 141, 141, 141, 141, 165, 165, 165, 165, 166, 166, 210, 210, 210, 210, 243, 243, 264, 264, 264, 264, 270, 270, 319, 319, 323, 323, 323, 323, 388, 388, 401, 401, 401, 401, 433, 433, 433, 433, 439, 439, 483, 483, 514, 514, 549, 549, 549, 549, 778, 778, 778, 778, 802, 802, 802, 802, 836, 836, 904, 904, 919, 919, 919, 919, 980, 980]}, "dispersion_cm-1": {"(ζ, 0, 0)": {"ζ = 0": [0, 0, 0, 62, 68, 73, 73, 80, 80, 95, 103, 104, 104, 114, 116, 116, 116, 121, 127, 134, 153, 155, 156, 162, 162, 176, 176, 194, 202, 208, 215, 217, 220, 230, 252, 255, 266, 266, 266, 273, 285, 313, 324, 331, 331, 355, 384, 391, 392, 395, 416, 426, 426, 433, 433, 433, 434, 453, 465, 493, 514, 514, 547, 547, 551, 575, 732, 774, 774, 782, 801, 801, 801, 802, 835, 837, 887, 894, 919, 919, 920, 934, 971, 987], "ζ = 1/4*": [28, 40, 45, 60, 64, 70, 72, 72, 80, 90, 93, 98, 101, 108, 115, 119, 121, 126, 128, 142, 147, 153, 157, 159, 163, 175, 179, 180, 193, 205, 208, 211, 214, 250, 251, 254, 266, 267, 281, 288, 292, 296, 317, 333, 345, 354, 371, 373, 398, 408, 418, 425, 428, 432, 435, 437, 447, 451, 460, 486, 515, 515, 546, 546, 551, 575, 732, 774, 774, 777, 783, 800, 801, 801, 835, 836, 889, 896, 920, 921, 926, 934, 969, 983], "ζ = 1/2": [4, 17, 51, 53, 59, 71, 74, 77, 86, 89, 90, 98, 100, 104, 119, 121, 125, 125, 132, 134, 151, 155, 160, 161, 162, 169, 176, 180, 190, 196, 202, 208, 213, 248, 250, 261, 268, 270, 277, 290, 299, 310, 324, 334, 349, 352, 359, 360, 400, 415, 417, 425, 430, 435, 438, 439, 450, 453, 465, 472, 517, 518, 541, 544, 553, 575, 732, 758, 773, 774, 783, 799, 800, 801, 835, 836, 892, 894, 921, 923, 928, 934, 967, 980]}, "(ζ, ζ, 0)": {"ζ = 0": [0, 0, 0, 62, 68, 73, 73, 80, 80, 95, 103, 104, 104, 114, 116, 116, 116, 121, 127, 134, 153, 155, 156, 162, 162, 176, 176, 194, 202, 208, 215, 217, 220, 230, 252, 255, 266, 266, 266, 273, 285, 313, 324, 331, 331, 355, 384, 391, 392, 395, 416, 426, 426, 433, 433, 433, 434, 453, 465, 493, 514, 514, 547, 547, 551, 575, 732, 774, 774, 782, 801, 801, 801, 802, 835, 837, 887, 894, 919, 919, 920, 934, 971, 987], "ζ = 1/3*": [16, 39, 45, 57, 64, 73, 73, 80, 82, 85, 93, 94, 95, 108, 108, 122, 124, 129, 141, 141, 145, 146, 154, 155, 168, 170, 182, 182, 186, 198, 199, 200, 217, 247, 249, 265, 267, 271, 278, 294, 302, 316, 330, 332, 346, 349, 353, 357, 396, 416, 420, 424, 427, 435, 440, 449, 452, 454, 460, 469, 518, 520, 536, 543, 555, 575, 732, 755, 773, 774, 786, 799, 799, 802, 833, 836, 885, 900, 918, 923, 927, 937, 967, 979], "ζ = 1/2": [4, 17, 51, 53, 59, 71, 74, 77, 86, 89, 90, 98, 100, 104, 119, 121, 125, 125, 132, 134, 151, 155, 160, 161, 162, 169, 176, 180, 190, 196, 202, 208, 213, 248, 250, 261, 268, 270, 277, 290, 299, 310, 324, 334, 349, 352, 359, 360, 400, 415, 417, 425, 430, 435, 438, 439, 450, 453, 465, 472, 517, 518, 541, 544, 553, 575, 732, 758, 773, 774, 783, 799, 800, 801, 835, 836, 892, 894, 921, 923, 928, 934, 967, 980]}, "(0, 0, ζ)": {"ζ = 0": [0, 0, 0, 66, 68, 73, 73, 80, 80, 95, 95, 104, 104, 114, 114, 116, 116, 121, 127, 134, 153, 153, 156, 162, 162, 176, 176, 194, 202, 202, 217, 217, 230, 252, 255, 266, 266, 266, 266, 277, 313, 313, 315, 324, 331, 331, 384, 391, 392, 392, 416, 416, 426, 426, 433, 433, 433, 453, 465, 493, 514, 514, 547, 547, 551, 551, 774, 774, 782, 782, 801, 801, 802, 802, 835, 837, 894, 916, 919, 919, 920, 920, 971, 987], "ζ = 1/4*": [23, 23, 50, 67, 69, 71, 71, 84, 84, 93, 93, 99, 99, 112, 112, 120, 123, 129, 129, 131, 150, 150, 157, 161, 161, 172, 172, 183, 204, 204, 215, 215, 234, 252, 260, 263, 263, 267, 267, 276, 316, 316, 316, 322, 329, 329, 385, 390, 394, 394, 410, 410, 429, 429, 433, 433, 435, 447, 472, 490, 514, 514, 547, 547, 550, 550, 775, 775, 781, 781, 801, 801, 802, 802, 835, 837, 897, 912, 919, 919, 920, 920, 974, 985], "ζ = 1/2": [50, 50, 50, 50, 69, 69, 88, 88, 88, 88, 93, 93, 107, 107, 107, 107, 128, 128, 141, 141, 141, 141, 165, 165, 165, 165, 166, 166, 210, 210, 210, 210, 243, 243, 264, 264, 264, 264, 270, 270, 319, 319, 323, 323, 323, 323, 388, 388, 401, 401, 401, 401, 433, 433, 433, 433, 439, 439, 483, 483, 514, 514, 549, 549, 549, 549, 778, 778, 778, 778, 802, 802, 802, 802, 836, 836, 904, 904, 919, 919, 919, 919, 980, 980]}}, "density_of_states": {"bin_width_cm-1": 50, "percent_of_modes": [3, 13, 10, 10, 5, 9, 5, 4, 10, 3, 5, 2, 0, 0, 1, 7, 4, 2, 5, 2]}, "mean_frequency_cm-1": 387, "mean_frequency_by_element_cm-1": {"K": 86, "Ge": 304, "Ta": 178, "O": 471}, "debye_temperature_of_the_mean_frequency_K": 742, "widest_gap_cm-1": 157, "branch_groups": [{"branches": 60, "range_cm-1": [0, 493], "kinetic_energy_percent": {"O": 56, "Ge": 25}}, {"branches": 2, "range_cm-1": [514, 520], "kinetic_energy_percent": {"O": 88, "Ge": 12}}, {"branches": 4, "range_cm-1": [536, 575], "kinetic_energy_percent": {"O": 62, "Ge": 37}}, {"branches": 8, "range_cm-1": [732, 802], "kinetic_energy_percent": {"O": 88, "Ge": 12}}, {"branches": 2, "range_cm-1": [833, 837], "kinetic_energy_percent": {"O": 90}}, {"branches": 6, "range_cm-1": [885, 937], "kinetic_energy_percent": {"O": 94}}, {"branches": 2, "range_cm-1": [967, 987], "kinetic_energy_percent": {"O": 93}}], "zero_point_energy_meV_per_atom": 72.0, "vibrational_free_energy_meV_per_atom": {"50 K": 72, "100 K": 69, "200 K": 58, "298 K": 39, "600 K": -53, "1000 K": -229}, "vibrational_entropy_J_per_K_mol_atoms": {"50 K": 2.4, "100 K": 6.8, "200 K": 15.0, "298 K": 21.6, "600 K": 36.1, "1000 K": 48.0}, "isochoric_heat_capacity_J_per_K_mol_atoms": {"50 K": 4.2, "100 K": 8.9, "200 K": 14.8, "298 K": 18.3, "600 K": 22.6, "1000 K": 24.0}, "isochoric_specific_heat_at_298_K_J_per_g_K": 0.44, "mean_on_site_force_constant_N_per_m": {"K": 20, "Ge": 603, "Ta": 530, "O": 285}, "rms_displacement_along_one_axis_at_298_K_Å": null, "rms_displacement_along_one_axis_at_0_K_Å": null, "rms_displacement_by_axis_at_298_K_Å": null}, "measured": ["Measured: highest zone-centre phonon 976 cm⁻¹ (powder, Raman)."], "structure": {"cell": {"a": 6.99, "c": 10.215}, "sites": [["K", "2a", 0, 0, 0], ["Ge", "6k", 0.4485, 0.0429, 0.25], ["Ta", "2c", "1/3", "2/3", 0], ["O", "6k", 0.4013, 0.2676, 0.25], ["O", "12l", 0.1066, 0.429, 0.1099]], "relaxed_in": "r²SCAN", "starting_structure": "a measured one from the Crystallography Open Database"}, "ground_state": {"method": "r²SCAN", "program": "dft", "energy_above_hull_meV_per_atom": 12, "magnetic_order": "none"}, "notes_on_the_results": {"notes": ["The mode of 4 cm⁻¹ at M is within the calculation's noise of zero, and so might be imaginary.", "The optical frequencies at Γ are without the shift of the longitudinal modes, which takes none above the highest.", "The zone's boundary is listed only where a wave doubles the cell. The softest mode there has 47% of its kinetic energy on O, 33% on Ta and 20% on Ge. O moves furthest.", "A mode at Γ or on the zone's boundary is too soft, beside the calculation's noise, to be sure of its frequency or that it's real, so the displacements are unsettled and may be far off, and the sums at 50 to 200 K are less sure than the rest."]}, "run_times": {"this_property": ["r²SCAN single point (28 atoms, 48 k-points): 33 s on 4 vCPUs (AMD EPYC).", "r²SCAN single point, 72 runs: from 10 s (28 atoms, 48 k-points) to 43 s (56 atoms, 24 k-points) on 16 vCPUs, summing to 30 min.", "r²SCAN DFPT permittivity and Born charges with their ground state (28 atoms, 48 k-points, further k-points of its own for the field's response): 14 s on 16 vCPUs (AMD EPYC).", "phonopy, phonon spectrum and thermal properties from given force constants (28 atoms): 6 s on 4 vCPUs (AMD EPYC).", "phonopy, phonon density of states from given force constants (28 atoms): 3 s on 4 vCPUs (AMD EPYC).", "phonopy, phonon dispersion from given force constants (28 atoms): 2 s on 4 vCPUs (AMD EPYC).", "Together these used 8.1 vCPU-hours."]}}